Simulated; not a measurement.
{"formula": "RaSrCu3AmO7", "space_group": "Pmm2", "property": "relaxed structure and formation energy", "method": {"name": "r²SCAN", "program": "dft", "known_error": "On compounds of Pa to Cm in our tests, with or without rVV10, it missed over 50 measured formation enthalpies by 0.07 to 0.08 eV per atom and 147 volumes by 2.2% on average."}, "notes": ["DFT took every step of the relaxation. No distortion of lower symmetry was looked for, except any that an order of spins or orbitals brings, so the crystal may be unstable against one.", "The values with spin–orbit coupling rest on a further run, with no atom moved and the spins started along c. All the others leave it out. With Pa to Cm we haven't tested the coupling's effect on the formation energy against measurement, and it can differ much between functionals and between programs.", "The hull is built from a list of measured and predicted phases of these elements, in the same method. Most of those were relaxed by a learned potential and then loosely by DFT, which in a few left the potential's cell as it was.", "In our tests the cohesive energies of 22 transition metals missed by 0.4 eV per atom on average, and a compound carries its elements' errors in proportion.", "In our tests the cohesive energies of Th to Cm missed by up to 1 eV per atom.", "The density takes Am's mass number as 243.", "The states at the Fermi level are averaged over about 0.1 eV.", "A label such as Cu1 counts that element's sites, in the structure's order.", "Our list of phases has no other structure of this formula, so none was compared.", "Nearly all the compounds of Am and Ra from which the hull is built are copies of like elements' compounds, so a missing competing phase is likelier than usual.", "r²SCAN binds monovalent Cu in oxides too weakly against divalent Cu and the metal, by about 0.1 eV for each Cu atom in our test against measurement. So it makes Cu₂O unstable against CuO and Cu, though the real one is stable.", "A partly filled 5f shell has several states in r²SCAN, and a calculation can end in one that is up to 0.1 eV per atom above the lowest, with another gap and another ranking of the magnetic orders. In our tests against measurement, r²SCAN bound trivalent americium too weakly, by about 0.8 eV for each Am atom, and tetravalent by 0.4. So it can make americium divalent where it really isn't.", "The moments on americium are the spins alone, without the orbital moment. In trivalent americium, the usual kind, the orbital moment cancels the spin, so americium may really have no moment.", "Radium and americium have no stable isotopes, so this crystal is radioactive.", "r²SCAN puts the filled 5f levels of americium too high and the empty ones too low, which can close a gap.", "Without a U, r²SCAN can turn an insulating oxide or halide with moments into a metal.", "r²SCAN can give a metal moments that are too large, or that the real one lacks, and can choose the wrong order."], "caution": "Some of these results are doubtful; see the notes after them.", "values": {"formation_energy_eV_per_atom": -1.932, "energy_above_hull_meV_per_atom": 65, "cohesive_energy_eV_per_atom": 4.79, "band_gap_eV": 0.0, "states_at_fermi_level_per_eV_per_atom": 0.36, "unenhanced_sommerfeld_coefficient_mJ_per_K2_per_mol_of_atoms": 0.86, "density_g_per_cm3": 8.2, "volume_Å3_per_atom": 13.38, "magnetic_order": "antiferromagnetic", "kind_of_order_is_decided_in_this_method": true, "net_moment_μB_per_formula_unit": 0.0, "formation_energy_with_spin_orbit_eV_per_atom": -1.954, "band_gap_with_spin_orbit_eV": 0.0, "states_at_fermi_level_with_spin_orbit_per_eV_per_atom": 0.36, "dimensions_of_bonding": 3, "is_polar": true, "nearest_neighbours_Å": {"Cu–O": 1.84, "Am–O": 2.39, "Sr–O": 2.68, "Ra–O": 2.75}, "neighbours": {"Ra": "10 O at 2.75 to 3.12 Å", "Sr": "10 O at 2.68 to 2.97 Å", "Cu1": "4 O (1 at 1.84, 1 at 1.86 and 2 at 1.96 Å) [CuO₄ square]", "Cu2": "5 O (2 at 1.92, 2 at 1.97 and 1 at 2.09 Å) [CuO₅ square pyramid]", "Cu3": "5 O (2 at 1.92, 2 at 1.97 and 1 at 2.49 Å) [CuO₅ square pyramid]", "Am": "8 O (4 at 2.39 and 4 at 2.43 Å) [AmO₈ cube]", "O1 and O4": "2 Cu at 1.92 to 1.97 Å (163 to 165° apart), 2 Am at 2.39 to 2.43 Å and 2 Sr at 2.93 to 2.97 Å", "O2 and O5": "2 Cu at 1.92 to 1.97 Å (165° apart), 2 Am at 2.39 to 2.43 Å and 2 Ra at 3.08 to 3.12 Å", "O3": "2 Cu at 1.96 Å (175° apart), 2 Sr at 2.68 Å and 2 Ra at 2.95 Å", "O6": "2 Cu at 1.86 and 2.49 Å (180° apart) and 4 Ra at 2.75 Å", "O7": "2 Cu at 1.84 and 2.09 Å (180° apart) and 4 Sr at 2.73 Å"}, "shortest_distances_of_other_pairs_Å": {"Cu–Am": 3.21, "Sr–Cu": 3.36, "Cu–Cu": 3.41, "Ra–Cu": 3.49, "Sr–Am": 3.67, "Ra–Ra": 3.8, "Sr–Sr": 3.8, "Am–Am": 3.8, "Ra–Am": 3.87}, "lowest_mixture_of_other_formulas": [{"formula": "RaAmO3", "space_group": "R-3c", "share_of_atoms": 0.385, "formation_energy_eV_per_atom": -3.024, "structure_is_by_analogy": true}, {"formula": "CuO", "space_group": "C2/c", "share_of_atoms": 0.308, "formation_energy_eV_per_atom": -0.771, "structure_is_from": "the Materials Project"}, {"formula": "SrCuO2", "space_group": "Cmcm", "share_of_atoms": 0.308, "formation_energy_eV_per_atom": -1.941, "structure_is_from": "the Materials Project"}], "energy_above_that_mixture_meV_per_atom": 65}, "structure": {"cell": {"a": 3.802, "b": 3.913, "c": 11.693}, "sites": [["Ra", "1a", 0, 0, 0], ["Sr", "1a", 0, 0, 0.3547], ["Cu", "1d", 0.5, 0.5, 0.1857], ["Cu", "1d", 0.5, 0.5, 0.5221], ["Cu", "1d", 0.5, 0.5, 0.8137], ["Am", "1a", 0, 0, 0.6688], ["O", "1b", 0, 0.5, 0.5459], ["O", "1b", 0, 0.5, 0.7923], ["O", "1c", 0.5, 0, 0.1934], ["O", "1c", 0.5, 0, 0.5448], ["O", "1c", 0.5, 0, 0.7923], ["O", "1d", 0.5, 0.5, 0.0269], ["O", "1d", 0.5, 0.5, 0.3434]], "relaxed_in": "r²SCAN", "before_relaxation": {"source": "a guess, made by putting other elements into another crystal's structure, with its cell estimated from like compounds, by learned potentials and a fit to DFT's volumes", "space_group": "Pmm2", "cell": {"a": 3.771, "b": 3.885, "c": 11.646}, "sites": [["Ra", "1a", 0, 0, 0], ["Sr", "1a", 0, 0, 0.3564], ["Cu", "1d", 0.5, 0.5, 0.1815], ["Cu", "1d", 0.5, 0.5, 0.5186], ["Cu", "1d", 0.5, 0.5, 0.828], ["Am", "1a", 0, 0, 0.6734], ["O", "1b", 0, 0.5, 0.5477], ["O", "1b", 0, 0.5, 0.7992], ["O", "1c", 0.5, 0, 0.1905], ["O", "1c", 0.5, 0, 0.5417], ["O", "1c", 0.5, 0, 0.8028], ["O", "1d", 0.5, 0.5, 0.022], ["O", "1d", 0.5, 0.5, 0.3397]]}}, "notes_on_the_results": {"notes": ["One compound that might be among its lowest competing phases, Ra₈Sr₂Cu₁₅Am₅O₃₅ (structure by analogy, space group Pmm2, with 65 atoms in its primitive cell), went uncalculated, so the energy above the hull may be too low.", "Through its 10 O, Ra shares faces with 4 Ra, 4 Cu and 1 Am, edges with 1 Sr and 4 Cu, and corners with 4 Ra, 2 Sr and 4 Am. Through its 10 O, Sr shares faces with 4 Sr, 4 Cu and 1 Am, edges with 1 Ra and 4 Cu, and corners with 2 Ra, 4 Sr and 4 Am. Through its 4 O, Cu1 shares edges with 4 Ra and 4 Sr, and corners with 4 Cu (Cu–O–Cu 175 to 180°). Through its 5 O, Cu2 shares faces with 4 Sr, edges with 4 Am, and corners with 5 Cu (Cu–O–Cu 163 to 180°). Through its 5 O, Cu3 shares faces with 4 Ra, edges with 4 Am, and corners with 5 Cu (Cu–O–Cu 165 to 180°). Through its 8 O, Am shares faces with 1 Ra and 1 Sr, edges with 8 Cu and 4 Am, and corners with 4 Ra and 4 Sr.", "The formation energy is relative to bcc Ra, fcc Sr (ferromagnetic in r²SCAN, unlike the real metal; the moments lower that metal by about 8 meV per Sr atom), fcc Cu, distorted double hcp Am (antiferromagnetic in r²SCAN, unlike the real metal) and O₂ molecules.", "The relaxed crystal is itself among the listed phases, one built by analogy with a form of BaSrSmCu₃O₇."]}, "run_times": {"relaxation_and_ground_state": ["r²SCAN single point, 10 runs (13 atoms, spin-polarised): from 68 s (112 k-points, light settings) to 2.8 min (128 k-points, light settings) on 4 vCPUs (Intel Xeon), summing to 15 min.", "r²SCAN single point, 10 runs (spin-polarised): from 39 s (26 atoms, 56 k-points, light settings) to 5.0 min (26 atoms, 243 k-points) on 16 vCPUs, summing to 17 min.", "r²SCAN relaxation, 2 runs (spin-polarised): 4.9 min (13 atoms, 240 k-points, 10 steps) and 11 min (26 atoms, 135 k-points, 8 steps) on 16 vCPUs.", "r²SCAN single point with band energies (26 atoms, 243 k-points, bands at 184 k-points, spin-polarised): 12 min on 16 vCPUs (Intel Xeon).", "r²SCAN single point with density of states (26 atoms, 64 k-points, 512-point k-mesh for the density of states, spin-polarised): 9.8 min on 16 vCPUs (Intel Xeon).", "r²SCAN+SOC single point with density of states (26 atoms, 64 k-points, 512-point k-mesh for the density of states): 27 min on 16 vCPUs (Intel Xeon).", "Together these used 23 vCPU-hours."]}}